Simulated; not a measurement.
{"formula": "Hg2SnSiAs4", "space_group": "I-4", "property": "Mössbauer parameters", "of": {"nucleus": "119Sn"}, "method": {"name": "r²SCAN+rVV10", "program": "dft", "known_error": "These runs use's own PAW data, which differ from the ground state's."}, "notes": ["The parameters are for atoms at rest. Velocities are for the γ ray of 23.87 keV. The splitting has the sign of eQVzz, for the excited level's tabulated quadrupole moment Q of −132 mb (Stone, IAEA, INDC(NDS)-0833, 2021).", "The isomer shift is against CaSnO₃ or SnO₂, from the density at the nucleus by a straight line that is fitted to the measured shifts of 27 sites. How well it ranks similar crystals hasn't been tested.", "Spin–orbit coupling is left out, which can move the gradients at and beside Hg and Sn. In our tests it moved some heavy elements' by next to nothing, and Bi's in Bi₂Se₃ by over half."], "caution": "The crystal's structure or ground state is in some doubt; see the notes after the results.", "structure": {"cell": {"a": 5.995, "c": 11.52}, "sites": [["Hg", "2a", 0, 0, 0], ["Hg", "2c", 0, 0.5, 0.25], ["Sn", "2b", 0, 0, 0.5], ["Si", "2d", 0, 0.5, 0.75], ["As", "8g", 0.2289, 0.2697, 0.6332]], "relaxed_in": "r²SCAN+rVV10", "starting_structure": "a calculated one from the Open Quantum Materials Database"}, "values": {"sites": {"Sn": {"isomer_shift_mm_per_s": 1.88, "quadrupole_splitting_mm_per_s": 0.08, "Vzz_1e21_V_per_m2": -1.01, "asymmetry": 0, "Vzz_axis": "along c"}}}, "ground_state": {"method": "r²SCAN+rVV10", "program": "dft", "energy_above_hull_meV_per_atom": 31, "magnetic_order": "none"}, "notes_on_the_results": {"notes": ["By Löwdin's projections in the DFT code, Sn's valence shell holds 1.32 s and 2.22 p electrons, of which the p orbital along the axis of Vzz holds 0.75 electrons, and the two across it 0.74 each on average. These counts move charge from anions to cations, so they compare only between sites with like neighbours, and to about 0.03 electron. In our tests an imbalance of under 0.2 electron followed the gradient poorly. In a few test crystals an s electron was worth about +3.6 mm/s of shift, and a p electron −0.4.", "The remaining notes are on the crystal's structure and ground state.", "The ground state's bands, in r²SCAN+rVV10, touch or overlap only slightly, and that functional can close a real gap."]}, "run_times": {"this_property": ["r²SCAN+rVV10 single point with electric field gradients (8 atoms, 2,000 k-points): 3.9 min on 4 vCPUs (Intel Xeon).", "r²SCAN+rVV10 single point with electric field gradients on a coarser k-mesh as a check (8 atoms, 972 k-points): 1.8 min on 4 vCPUs (Intel Xeon).", "r²SCAN+rVV10 single point (8 atoms, 432 k-points): 14 s on 16 vCPUs (AMD EPYC).", "Together these used 26 vCPU-minutes."]}}